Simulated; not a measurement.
{"formula": "AgPdSnS4", "space_group": "Imma", "property": "Bader charges", "method": {"name": "r²SCAN, with Bader's analysis of the density", "program": "our DFT code", "known_error": "In our tests on over 100 crystals, our DFT code's and VASP's mean charges of an element differed by 0.01 e in the median, and by about 0.3 e at most, in perchlorates, where our DFT code's match a calculation with all the electrons."}, "notes": ["Sites are numbered by element in the order of the structure's list, and are given only where an element's atoms differ by 0.05 e or more.", "A Bader charge is not an oxidation state: in a salt it's usually smaller, and in an alloy it also counts how the atoms share the space.", "Our own script averages the atoms' charges, and gives any maximum of the density on a bond between two like atoms of a non-metal or metalloid to those atoms.", "Electrons between the atoms, as in an electride, count as an atom's unless the density has a maximum there.", "The values leave out spin–orbit coupling."], "caution": "The crystal's structure or ground state is in some doubt; see the notes after the results.", "structure": {"cell": {"a": 7.5, "b": 7.561, "c": 10.278}, "sites": [["Ag", "4e", 0, 0.25, 0.6409], ["Pd", "4c", 0.25, 0.25, 0.25], ["Sn", "4a", 0, 0, 0], ["S", "8h", 0, 0.0344, 0.245], ["S", "8i", 0.2367, 0.25, 0.0143]], "relaxed_in": "r²SCAN", "starting_structure": "a calculated one from the Alexandria database"}, "values": {"mean_charges_e": {"Ag": 0.45, "Pd": 0.56, "Sn": 1.66, "S": -0.67}, "charges_of_unlike_sites_e": {"S1": -0.6, "S2": -0.74}, "mean_basin_volumes_Å3": {"Ag": 22.0, "Pd": 15.0, "Sn": 15.0, "S": 23.4}}, "ground_state": {"method": "r²SCAN", "program": "our DFT code", "energy_above_hull_meV_per_atom": 19, "magnetic_order": "antiferromagnetic", "kind_of_order_is_decided_in_this_method": false}, "notes_on_the_results": {"notes": ["The remaining notes are on the crystal's structure and ground state.", "The magnetic order is undecided, since the lowest states are too close to rank with confidence. Only some starts reach its moments, and DFT often gives such a metal moments that the real one lacks, so this one's may not be real."]}, "run_times": {"this_property": ["Our DFT code, r²SCAN single point with Bader charges (28 atoms, 192 k-points, spin-polarised): 1.9 min on 16 vCPUs (AMD EPYC)."]}}